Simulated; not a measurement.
{"formula": "MgMnCm2O6", "space_group": "P2_1/c", "property": "refractive index and optical absorption", "method": {"name": "r²SCAN+U by independent particles, moved to HSE06's gap, without excitons, local fields, phonons or spin–orbit coupling", "program": "dft", "known_error": "We have no test on magnets, and in our tests on 54 other crystals with direct gaps over 1.2 eV, it missed the refractive index measured below the gap by 3% on average."}, "notes": ["Spin–orbit coupling, which is left out, narrows the band gap by an estimated 0.51 eV, and may move the onsets by as much.", "The onsets share the error of HSE06's gap. We have no test on such magnets, and in our tests on four magnetic dioxides of actinides HSE06 missed the measured gap by 0.3 eV on average.", "The remaining notes are on the crystal's structure and ground state.", "Nearly all the compounds of Cm from which the hull is built are copies of like elements' compounds, so a missing competing phase is likelier than usual.", "In our tests on oxides, the gap in r²SCAN with a U missed measured ones by 0.5 eV on average, and was about as often too wide as too narrow.", "With spin–orbit coupling a gap in r²SCAN+U is usually too narrow, so it needn't be nearer the real one than the gap without.", "r²SCAN+U can choose the wrong magnetic order, or give one to a crystal that really has none."], "caution": "The crystal's structure or ground state is in some doubt; see the notes after the results.", "values": {"refractive_index_at_long_wavelengths": 2.22, "electronic_permittivity": 4.94, "refractive_index_at_589_nm": 2.29, "refractive_index_at_589_nm_by_polarisation": {"at 17° from c": 2.28, "at 18° from a": 2.29, "along b": 2.3}, "birefringence_at_long_wavelengths": 0.021, "birefringence_at_589_nm": 0.024, "abbe_number": 24, "onset_of_direct_absorption_at_1_per_μm_eV": 3.9, "onset_above_band_gap_eV": 0.07, "onset_of_direct_absorption_at_10_per_μm_eV": 4.08, "direct_absorption_at_589_nm_per_μm": 0, "efficiency_of_an_ideal_solar_cell_0.5_μm_thick_by_direct_absorption_percent": 0.1}, "structure": {"cell": {"a": 5.387, "b": 5.523, "c": 9.382, "beta": 125.19}, "sites": [["Mg", "2a", 0, 0, 0], ["Mn", "2d", 0.5, 0, 0.5], ["Cm", "4e", 0.2379, 0.0511, 0.7498], ["O", "4e", 0.1739, 0.1992, 0.456], ["O", "4e", 0.2557, 0.718, 0.4529], ["O", "4e", 0.3454, 0.0223, 0.2597]], "relaxed_in": "r²SCAN+U (U = 1.7 eV on Mn)", "starting_structure": "a guess, made by putting other elements into another crystal's structure, with its cell estimated from like compounds, by learned potentials and a fit to DFT's volumes"}, "ground_state": {"method": "r²SCAN+U", "program": "dft", "energy_above_hull_meV_per_atom": 0, "magnetic_order": "antiferromagnetic"}, "notes_on_the_results": {"notes": ["Every transition is moved up by 1.51 eV, which makes the least direct gap 3.87 eV, as in HSE06. The band gap in HSE06 is 3.83 eV, and without phonons nothing is absorbed between the two.", "The transition across r²SCAN+U's least direct gap is weak: its Kane energy 2|p|²/m is 0.03 eV, as a mean over polarisations. The first transition at that point whose mean Kane energy is 1 eV or more lies 3.00 eV higher.", "The polarisations' onsets lie close together: their spread, from where one reaches 1 per μm to where all do, is 0.04 eV.", "Up to 11 eV, the mean ε₂, smoothed by 0.1 eV, has peaks of 2.8 at 4.7 eV, 4.4 at 6.2 eV, 5.0 at 7.4 eV and 5.0 at 8.9 eV.", "In a magnet one shift for all transitions is crude, and those within an ion's own shell, which colour many such crystals, are missing. Its magnetic order, with its orbitals, has less symmetry than the given structure, and so adds to any difference between polarisations. Domains, or warmth, would average that part out. If p, d or f levels of Cm form a band edge, spin–orbit coupling mixes them, which can brighten a weak or forbidden transition, though not one that parity forbids. r²SCAN+U misplaces the f levels of Cm, so the transitions from or to them are unreliable.", "The remaining notes are on the crystal's structure and ground state.", "The ground state's band edges weren't searched for again with spin–orbit coupling, so its gap with that may be too wide."]}, "run_times": {"this_property": ["HSE06 single point with band energies (40 atoms, 16 k-points, bands at 7 k-points, spin-polarised): 17 min on 32 vCPUs (Intel Xeon).", "r²SCAN+U single point with independent-particle optics, 2 runs (40 atoms, 96 k-points, spin-polarised): 11 min (1 k-point for the optics, 170 empty bands) and 74 min (221 empty bands, k·p interpolation between the k-points) on 16 vCPUs (Intel Xeon).", "Together these used 32 vCPU-hours."]}}